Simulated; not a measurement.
{"formula": "Sr2Ca2Pd3", "space_group": "C2/m", "property": "orbital make-up of the electronic states", "method": {"name": "r²SCAN, with Löwdin's projections of the states", "program": "our DFT code", "known_error": "In our tests on 61 crystals, our DFT code and VASP agreed within 0.05 eV on a centre and 1 point on a share nine times in ten, but another choice of orbitals often changes a share by 10 to 60% of itself, and typically moves a centre by 0.1 eV, or by 0.3 for an early metal's d and 0.7 for a metal's p."}, "notes": ["Our DFT code projects the states on free atoms' orbitals, made orthogonal by Löwdin's method, and our own script averages over energy, so counts and shares are approximate.", "A shell's centre is the mean energy of the middle 80% of its filled states, over all its element's atoms, and its marks are the means around their 10% and 90% points. Its count includes its share of the bonds, so a formally empty shell has one too.", "Energies are from the Fermi level, and states are counted down to −12 eV. A shell may have gaps between its marks, so its centre is a mean and needn't be a level. Weight in a distant band can pull a mark far out, and the centre too.", "Densities of states are of both spins, and are converged to about 5%, except beside narrow peaks and in dips. Those at the Fermi level are averaged over about 0.1 eV, so beside a steep edge they take in its tail.", "The empty d shells of Sr and Ca are projected on for the shares, and not for the counts.", "The d shells of Sr and Ca are wide enough to take in part of the neighbours' states, so their weight at the Fermi level can be too high."], "caution": "Some of these results are doubtful; see the notes after them.", "values": {"filled_shells": {"Pd 4d": {"electrons_per_atom": 9.7, "centre_eV": -2.93, "lower_mark_eV": -3.5, "upper_mark_eV": -2.2}}, "states_at_the_fermi_level_per_eV_per_atom": 0.38, "mean_states_per_eV_per_atom_in_ranges_from_the_fermi_level": {"−1.5 to 0 eV": 0.35, "−0.3 to 0 eV": 0.35, "0 to 0.3 eV": 0.4, "0 to 1.5 eV": 0.75}, "shares_at_the_fermi_level_percent": {"Sr 4d": 29, "Ca 3d": 21, "Pd 4d": 9, "the rest": 41}, "states_at_the_fermi_level_per_eV_per_atom_of_its_element": {"Sr 4d": 0.38, "Ca 3d": 0.29, "Pd 4d": 0.079}}, "structure": {"cell": {"a": 11.827, "b": 4.555, "c": 9.039, "beta": 129.05}, "sites": [["Sr", "4i", 0.0843, 0, 0.3829], ["Ca", "4i", 0.3224, 0, 0.9331], ["Pd", "2a", 0, 0, 0], ["Pd", "4i", 0.3523, 0, 0.327]], "relaxed_in": "r²SCAN", "starting_structure": "a calculated one from the Alexandria database"}, "ground_state": {"method": "r²SCAN", "program": "our DFT code", "energy_above_hull_meV_per_atom": 64, "magnetic_order": "none"}, "notes_on_the_results": {"notes": ["Within 1.5 eV of the Fermi level the density of states, per eV and atom and averaged over about 0.1 eV, is highest (1.27) at +1.40 eV. Within 1.5 eV of the Fermi level it is lowest (0.24) at the lower end of that range.", "The rest of the states lies in shells that aren't named, such as most elements' outer s, or in no orbital, as between the atoms. At the Fermi level it is so large that the named shells are a poor description. Most metals' empty p shells aren't projected on, so their neighbours' counts and shares take in part of that weight."]}, "run_times": {"this_property": ["Our DFT code, r²SCAN single point with density of states, 2 runs (7 atoms, 9×9×9 k-mesh, 16×16×16 k-mesh for the density of states): 56 to 68 s each on 16 vCPUs (AMD EPYC).", "Of these, the runs added for the analysis of the shells (methods run: r²SCAN) used 18 vCPU-minutes.", "Of these, the runs added for the analysis of the Fermi level (methods run: r²SCAN) used 15 vCPU-minutes.", "A calculation may also rest on runs that weren't added for it."]}}